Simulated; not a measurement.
{"formula": "InOBr", "space_group": "Pmmn", "property": "band gap", "method": {"name": "HSE06, without phonons or spin–orbit coupling, but for the values that name the coupling", "program": "dft", "known_error": "In our tests on 31 oxides and halides of Zn, Cd, Ga, In, Ge, Sn or Sb, HSE06's gap was nearly always narrower than the measured one, by 0.55 eV on average."}, "notes": ["The change that spin–orbit coupling makes to the gap is from HSE06 made self-consistent with it.", "Coordinates of k are in the reciprocal axes of the conventional cell."], "values": {"band_gap_eV": 3.32, "gap_type": "indirect", "valence_top_at": "zone-boundary point k = (0, 0, 0.5)", "conduction_bottom_at": "Γ", "least_direct_gap_eV": 3.51, "least_direct_gap_at": "Γ", "band_gap_with_spin_orbit_eV": 3.23, "least_direct_gap_with_spin_orbit_eV": 3.38}, "structure": {"origin_choice": 2, "cell": {"a": 3.632, "b": 4.054, "c": 8.655}, "sites": [["In", "2a", 0.25, 0.25, 0.1145], ["O", "2b", 0.25, 0.75, 0.0379], ["Br", "2b", 0.25, 0.75, 0.66]], "relaxed_in": "r²SCAN+rVV10", "starting_structure": "a calculated one from the Materials Project"}, "ground_state": {"method": "r²SCAN+rVV10", "program": "dft", "energy_above_hull_meV_per_atom": 0, "band_gap_eV": 2.69, "magnetic_order": "none"}, "run_times": {"this_property": ["HSE06 single point with band energies (6 atoms, 108 k-points, bands at 9 k-points): 13 s on 16 vCPUs (AMD EPYC).", "r²SCAN+SOC single point with band energies (6 atoms, 48 k-points, with a search for the band edges over many further k-points): 5 s on 16 vCPUs (AMD EPYC).", "HSE06+SOC single point with band energies (6 atoms, 108 k-points, bands at 1 k-point): 52 s on 16 vCPUs (AMD EPYC).", "r²SCAN single point, 2 runs (6 atoms): 4 s (80 k-points) and 9 s (294 k-points) on 4 vCPUs (AMD EPYC).", "r²SCAN single point with band energies, 2 runs (6 atoms, 80 k-points): 7 s (bands at 19 k-points) and 8 s (bands at 101 k-points) on 4 vCPUs (AMD EPYC).", "Together these used 21 vCPU-minutes."]}}